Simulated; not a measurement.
{"formula": "Ag2CdGeTe2Se2", "space_group": "C2", "property": "point defect", "of": {"defect": "Se vacancy"}, "method": {"name": "DD-RSH-CAM supercell at one k-point, with the atoms held where r²SCAN+rVV10 left them after a search in PBEsol, and corrected for its size", "program": "VASP 6.6.1, with our DFT code for the band gap and the permittivities, and pydefect 0.10.1 for the correction", "known_error": "Seven anion vacancies' levels were 0.2 eV from measured ones on average."}, "notes": ["Those differ slightly, which adds to the error of any difference between the runs, and can by itself fail a check.", "Charges from +2 to 0 were calculated, in a supercell of 48 atoms whose images lie 11.5 Å apart. There, at one mean-value k-point, away from Γ, VASP relaxed seven defect structures with PBEsol, and then, with r²SCAN+rVV10, the best at each charge that the defect held. A relaxation stops, often at its first step in the second functional, once it is predicted to gain under 4 meV more in the first or 8 meV in the second, and that gain is counted. One that runs out of steps may have up to 50 meV left. The size correction (after Kumagai and Oba) uses a static permittivity of 11.1 to 12.1 by axis, from our DFT code's perturbation theory with r²SCAN. That functional gives this crystal a direct gap of only 0.35 eV, so the permittivity is a rough one, from a coarse k-mesh that avoids the points of high symmetry.", "The remaining notes are on the crystal's structure and ground state.", "The ground state's two gaps alone don't show whether spin–orbit coupling has inverted the bands.", "r²SCAN+rVV10 puts Cu's and Ag's filled d levels too high, so such a compound's gap is typically 0.6 to 1.1 eV too narrow, and can close.", "With spin–orbit coupling a gap in r²SCAN+rVV10 is usually too narrow, unless the bands are inverted, so it needn't be nearer the real one than the gap without."], "caution": "Some of these results are doubtful; see the notes after them.", "structure": {"cell": {"a": 13.625, "b": 6.096, "c": 6.067, "beta": 115.02}, "sites": [["Ag", "4c", 0.2481, 0, 0.2837], ["Cd", "2a", 0, 0.5347, 0], ["Ge", "2b", 0, 0.0522, 0.5], ["Te", "4c", 0.1307, 0.7986, 0.8459], ["Se", "4c", 0.114, 0.2608, 0.3693]], "relaxed_in": "r²SCAN+rVV10", "starting_structure": "a calculated one from the Open Quantum Materials Database"}, "values": {"host_band_gap_eV": 1.01, "stable_charges": null, "transition_levels": [{"charges": "+2/+1", "above_valence_band_eV": null, "below_conduction_band_eV": null}, {"charges": "+1/0", "above_valence_band_eV": null, "below_conduction_band_eV": null}]}, "ground_state": {"method": "r²SCAN+rVV10", "program": "our DFT code", "energy_above_hull_meV_per_atom": 34, "magnetic_order": "none"}, "notes_on_the_results": {"notes": ["VASP then ran DD-RSH-CAM on three of the defect's structures and on the perfect cell, with the atoms held. Those are the states that were stable in r²SCAN or might become so, and the hybrid hasn't tested any other charge. The valence-band top is the perfect cell's highest level, moved by r²SCAN's step from its k-point to the true top, and the gap of 1.0 eV is DD-RSH-CAM's by our DFT code. These values leave out spin–orbit coupling, which narrows the ground state's gap by 0.11 eV. DD-RSH-CAM's share of exact exchange falls from 100% at short range to 10% at long range, which is the inverse of the crystal's electronic permittivity, and is half way between at 0.4 Å.", "A carrier is widely spread in the hybrid. In so small a cell its exchange with itself and the size correction then make its level too deep, so that isn't settled.", "As the Fermi level rises through the gap, the defect's charge seems to go from +2 to +1, then 0. (+2/+1) isn't settled, and came out 0.02 eV above the valence-band top and 0.99 eV below the conduction-band bottom. (+1/0) isn't settled, and came out 0.19 eV above the valence-band top and 0.81 eV below the conduction-band bottom. No negative state was found to be stable in the gap.", "Counting from the valence-band top, the study from r²SCAN+rVV10's energies, in HSE06's gap of 0.8 eV, has no level in the gap.", "At a charge of +2, its nearest Ge (at first 2.39 Å away) moves about 0.15 Å outwards, its 2 nearest Ag (at first 2.60 to 2.63 Å away) move by 0.5 to 0.9 Å outwards, and its nearest Cd (at first 2.70 Å away) moves about 0.85 Å outwards. At a charge of +1, with one unpaired electron and 58% of the atoms' spin on two Te, one Ge and one Se, its nearest Ge (at first 2.39 Å away) moves about 0.2 Å inwards, its 2 nearest Ag (at first 2.60 to 2.63 Å away) move by 0.6 to 0.9 Å outwards, and its nearest Cd (at first 2.70 Å away) moves about 0.8 Å outwards. At a charge of 0, its nearest Ge (at first 2.39 Å away) moves about 0.45 Å inwards, its 2 nearest Ag (at first 2.60 to 2.63 Å away) move by 0.5 to 0.8 Å outwards, and its nearest Cd (at first 2.70 Å away) moves about 0.75 Å outwards.", "At a charge of +2, DD-RSH-CAM leaves a force of 0.8 eV/Å, net of any in the perfect cell, on an atom, so that state might gain up to some tenths of an eV by relaxing. At a charge of +2 and +1 a carrier has a wide orbital, which in so small a cell gains up to 0.16 eV too much by exchange with itself, so it may be bound that much less.", "No run was made at a negative charge, since the search stops where PBEsol shows no level of the defect's own for more electrons, so such a state isn't ruled out. That near the valence-band top, and at so high a charge, (+2/+1) may not lie in the gap at all, given the error of the correction for the cell's size."]}, "run_times": {"this_property": ["Our DFT code, r²SCAN DFPT permittivity and Born charges with their ground state (8 atoms, 180 k-points, further k-points of its own for the field's response): 3.5 min on 16 vCPUs (AMD EPYC).", "Our DFT code, RPA@r²SCAN dielectric matrix at one q-point with its ground state (8 atoms, 4 k-points, 953 empty bands, 150 eV screening cutoff): 22 s on 16 vCPUs (AMD EPYC).", "Our DFT code, DD-RSH-CAM single point (8 atoms, 75 k-points): 2.3 min on 16 vCPUs (AMD EPYC).", "Our DFT code, DD-RSH-CAM's screened stand-in single point with band energies (8 atoms, 75 k-points, bands at 2 k-points): 3.1 min on 16 vCPUs (AMD EPYC).", "Our DFT code, r²SCAN single point, 2 runs (8 atoms): 8 s (48 k-points) and 28 s (180 k-points) on 4 vCPUs (Intel Xeon 6975P-C).", "Our DFT code, r²SCAN single point with band energies, 2 runs (8 atoms, 96 k-points): 15 s (bands at 5 k-points) and 68 s (bands at 185 k-points) on 4 vCPUs (Intel Xeon 6975P-C).", "Our DFT code, HSE06 single point with band energies (8 atoms, 75 k-points, bands at 2 k-points): 2.5 min on 16 vCPUs (AMD EPYC).", "Our DFT code, HSE06 single point (8 atoms, 75 k-points): 2.0 min on 16 vCPUs (AMD EPYC).", "Our DFT code, r²SCAN single point with band energies (8 atoms, 75 k-points, bands at 4 k-points): 16 s on 4 vCPUs (AMD EPYC).", "Our DFT code, r²SCAN DFPT permittivity and Born charges with their ground state (8 atoms, 32 k-points): 2.2 min on 16 vCPUs (AMD EPYC).", "Our DFT code, r²SCAN DFPT Γ-point phonons with their ground state (8 atoms, 32 k-points): 26 s on 16 vCPUs (AMD EPYC).", "pydefect, finite-size charge corrections, 8 runs: 2 to 3 s each on 4 vCPUs (AMD EPYC), summing to 19 s.", "Its runs, timed or not, include those on the perfect crystal, and the semilocal search for the defect's structures."]}}